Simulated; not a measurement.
{"title": "H₂O breaking the last Si–O back bond of (*O)Si(OH)₃, on α-cristobalite SiO₂(101) with 4.9 NH₂ per nm² (after 2 H₂O)", "sort": "cleavage of the last back bond", "process": "chemical etching, by neutral molecules or atoms in a vacuum, with no ions, light or solvent", "equation": "(*O)Si(OH)₃ + H₂O(g) → *OH + Si(OH)₄(g)", "notation": "A star marks an atom that is bound to the rest of the solid, a dot a dangling bond, and (g) one molecule or atom in the gas.", "surface": "α-cristobalite SiO₂(101) with 4.9 NH₂ per nm². On the reacting Si atom, OH took the place of NH₂. The surface had already been through (*O)₃Si(OH) + H₂O(g) → (*O)₂Si(OH)₂ + *OH. Then came (*O)₂Si(OH)₂ + H₂O(g) → (*O)Si(OH)₃ + *OH. Each earlier step gave the lowest such product that a search found, whatever its barrier.", "molecules": ["H₂O, water"], "series": [{"series": "A molecule breaks one of a surface atom's bonds (the etchant: H₂O; the surface: α-cristobalite SiO₂(101) with 4.9 NH₂ per nm²; the site: 1; the bond: to *O (a back bond); the atom's end groups: (OH)₃; the atom's bonds to the solid: 1; the earlier steps: 2 × H₂O)", "what_changes": "the proton's relay", "here": "none"}, {"series": "A molecule breaks one of a surface atom's bonds (the etchant: H₂O; the proton's relay: none; the atom's end groups: (OH)₃; the atom's bonds to the solid: 1; the earlier steps: 2 × H₂O; the kind of bond: one to the solid)", "what_changes": "the surface and its site", "here": "α-cristobalite SiO₂(101) with 4.9 NH₂ per nm²; site 1; (*O)Si(OH)₃; bond to *O (a back bond)"}, {"series": "A molecule breaks one of a surface atom's bonds (the etchant: H₂O; the proton's relay: none; the surface: α-cristobalite SiO₂(101) with 4.9 NH₂ per nm²; the site: 1; the atom's end groups at first: (OH); the kind of bond: one to the solid; the earlier steps' gas: H₂O)", "what_changes": "the number of earlier steps on that atom", "here": "2, (*O)Si(OH)₃, bond to *O (a back bond)"}], "method": {"slab": "The slab was cut from the bulk crystal, with two sheets of tetrahedra. Its lowest layers are held at the bulk's places, and their cut bonds are capped with H. Its top was annealed with the learned potential PET-MAD-S 1.6, and r²SCAN+rVV10 then chose among several forms. For this record DFT relaxed all but the 40 held atoms of the slab's 125 (Si₃₂N₇H₂₇O₅₉), in a periodic cell of 12.86 by 12.86 Å at 99° (1.63 nm²) that is 25 Å high. The cell's sides and the held atoms' places were set beforehand, with our DFT code, another plane-wave PAW code.", "dft": "Plane-wave PAW DFT in VASP 6.6.1, with a cutoff of 500 eV, the Γ point alone, Gaussian smearing of 0.01 eV and a dipole correction. Each gas is one molecule in a box, at the same cutoff. The PAW datasets are VASP's H_GW, N_GW_new, O_GW_new and Si, whose projectors are applied in real space on slabs. Structures were converged on r²SCAN+rVV10's own forces, to 0.03 eV/Å unless a doubt says otherwise, by our optimiser, in which a learned potential only chooses the next point. A few later relaxations took BFGS steps instead. Each energy is then a single point from a fresh start, with its total moment held at a whole number. Where a closed shell on a slab had orbitals that polarise easily, or a narrow gap, a start with opposed moments was tried too, and a triplet if that won, if the gap was narrow or, in r²SCAN+rVV10, if one atom had filled and empty levels close together. A molecule with a small gap was tried at other total moments. Other methods began from r²SCAN+rVV10's moments, and on a slab kept an open shell's total. The lowest state is given, and that search can miss a lower one. The values in HSE06-D3(BJ), rev-vdW-DF2 and RPBE are such single points on r²SCAN+rVV10's structures, and not those methods' own minima or saddles. RPBE has no dispersion term, so can put a state that dispersion binds, as it does a large adsorbed molecule, far too high. Short launches in RPBE start each run, seed its spins, and print the charges of r²SCAN+rVV10's orbitals, which they then hold still. Their energies and forces, of which VASP can warn, aren't used. HSE06's exact exchange is on VASP's coarser grid (PRECFOCK = Fast), which by an estimate puts about 1% of such cases off by 0.02 to 0.05 eV, or over 10% of a small value.", "search": "Paths were searched with the potential PET-MAD (PET-MAD-S 1.6, learned from r²SCAN without spin), with D3(BJ) added. From 1 choice of reacting atoms it relaxed 161 poses with the bonds half made, tried to climb from 15 of them to saddles, and drove the bonds from 16 other starts, and found 18 paths, repeats included. 6 of the lowest paths were then tried in DFT. Each saddle has a negative curvature in DFT, and was followed down on both sides. A lower path, or another reaction altogether, may exist. Any barrier between the gas and the path's start wasn't searched for in DFT. Beside those counts, a second search from 25 new starts, with another learned potential, offered DFT two further paths. The lowest product was also sought by a second search, from new starts. DFT also relaxed another form of the surface before the step, which another step's search on this surface had reached. ", "clusters": "A value “on a cluster” is the slab's in HSE06-D3(BJ), plus the named method's less HSE06-D3(BJ)'s on H13NO5Si3, which is cut from each structure around the reacting atoms, with H on its 6 cut bonds. A gas is its own cluster. Those runs are PySCF's, all-electron and scalar-relativistic (X2C), with density fitting and no counterpoise correction. The functionals are in x2c-TZVPPall with added diffuse functions, and the VV10 and rVV10 terms are evaluated on densities that were converged without them. CCSD(T) is on restricted Hartree–Fock orbitals in x2c-TZVPPall, with a frozen core, and without the empty natural orbitals that MP2 and HSE06 hardly fill. MP2 adds those orbitals and the step to x2c-QZVPPall with diffuse functions, without extrapolating. Whatever the cluster leaves out, such as most of a molecule's binding by dispersion, stays the hybrid's. As a test of the cut, the change from r²SCAN+rVV10 to HSE06-D3(BJ) in the barrier differs by 0.05 eV between cluster and slab, or 4% of that value. In six steps of deposition, ωB97M-V's values on a cluster lay a mean 0.07 eV (6%) from its values on the whole slab in our DFT code, mostly binding more, and 0.19 eV (25%) for one adsorption.", "zero_point_terms": "They are harmonic, from the vibrations of 15 atoms at and around the reacting bonds, with all the others held. DFT's are from central differences of 0.03 Å, which soften the turning of an X–H, so that a free H₂'s or HF's reads up to about 200i cm⁻¹. "}, "known_errors": ["Where 17 saddles from the same search were set against experiments, mostly for small molecules on silicon and metals, r²SCAN+rVV10's energy from the gas was off by 0.38 eV on average (70% of their mean size), and too low in 16. Against seven measured activation energies of eliminations from silanes, halodisilanes and germanes in the gas, r²SCAN+rVV10 with zero-point terms was off by 0.18 eV on average (8%), and missed our mark on the changes between like reactions (0.28 eV off, or about 100% of their mean size). On those molecules ωB97M-V (7%) and CCSD(T) (5%) met our marks. The highest step of one atom's removal didn't predict the measured activation energies of eight whole etches of Si and SiO₂, and missed our mark. Three of those, all by halogens or their atoms, had a stage for which no path to a stable product was found, and the other five were off by 0.8 eV on average (about 80%). These checks, and any counts of repeated searches, are from calculations in our DFT code, another code. The quickest 26 of 28 steps that were searched afresh in both codes had the same sort of outcome, though in one a search found only a part of the path. Their r²SCAN+rVV10 barriers and other energies differed by a mean 0.018 eV (under 2%), and by at most 0.05 eV but for two reaction energies (0.13 and 0.28 eV), whose searches probably found different products. The other 2 weren't compared.", "In a random 44 steps with a whole barrier, a harder search from another seed moved that by a mean 0.04 eV (3%), and lowered no highest saddle by over 0.05 eV, but in two it found only a barrier 0.3 or 0.5 eV (5 or 48%) higher. Of eight with a partial or stray path, it lowered one by 1.05 eV (75% of those barriers' mean). Of 11 with no barrier, it gave a saddle in one. ", "Energies are electronic ones, extrapolated to no smearing, with no zero-point, thermal or entropy terms and no spin–orbit coupling. They hold for this slab and coverage, and the slab's size wasn't varied for this case.", "A surface that earlier steps prepared may not be in its lowest form. "], "doubts": ["Some of these results are doubtful; see the notes after them."], "reacting_bonds": {"mechanism_searched": "The reacting Si atom gains OH, and the O atom from which it parts gains H.", "site_and_mechanism": "directly", "bonds_to_form": ["Si81–O126", "O85–H127"], "bonds_to_break": ["O126–H127", "Si81–O85"]}, "outcome": "Three saddles were found on the path. The step's largest rise is from the adsorbed complex to the products apart. On the way other bonds change, and later change back (in intermediate 2, N110–H128 formed, and O126–H128 parted). A proton is held on the way by the surface's own N, so the surface helps this path as a base or a relay would. ", "values": [{"quantity": "barrier", "definition": "The energy of saddle 2 less that of the adsorbed complex. It's the path's largest rise from a minimum to a later saddle. The path itself starts 0.04 eV above the latter, and no barrier between those two was calculated.", "eV": {"r²SCAN+rVV10": 1.32, "CCSD(T) on a cluster": 1.45, "HSE06-D3(BJ)": 1.38, "rev-vdW-DF2": 1.2, "RPBE": 1.21, "ωB97M-V on a cluster": 1.37}, "agreement": "The slab's 3 methods with dispersion span 0.18 eV, or 14% of r²SCAN+rVV10's value.", "zero_point_term_to_add_eV": {"r²SCAN+rVV10": -0.03}}, {"quantity": "saddle's energy from the gas", "definition": "The energy of saddle 2 less that of the reactants apart. It's negative where the saddle lies below the gas's level.", "eV": {"r²SCAN+rVV10": 0.56, "CCSD(T) on a cluster": 0.86, "HSE06-D3(BJ)": 0.72, "rev-vdW-DF2": 0.55, "RPBE": 1.04, "ωB97M-V on a cluster": 0.74}, "agreement": "The slab's 3 methods with dispersion agree on the sign, and span 0.17 eV, or 30% of r²SCAN+rVV10's value. RPBE, without dispersion, has the same sign as r²SCAN+rVV10.", "zero_point_term_to_add_eV": {"r²SCAN+rVV10": 0.13}}, {"quantity": "reverse barrier", "definition": "The energy of saddle 2 less that of the path's end. It's the largest such rise on the way back from the path's end.", "eV": {"r²SCAN+rVV10": 1.24, "CCSD(T) on a cluster": 1.41, "HSE06-D3(BJ)": 1.34, "rev-vdW-DF2": 1.2, "RPBE": 1.4, "ωB97M-V on a cluster": 1.34}, "agreement": "The slab's 3 methods with dispersion span 0.14 eV, or 11% of r²SCAN+rVV10's value.", "zero_point_term_to_add_eV": {"r²SCAN+rVV10": 0.02}}, {"quantity": "largest rise", "definition": "Each method's own largest rise from one state to a later one, between the reactants and the products, among the states that it calculated. In r²SCAN+rVV10 it's from the adsorbed complex to the products apart. In r²SCAN+rVV10 its surface after the step lies 0.17 eV above the lowest product found, so a better way to the gas may need up to that much less.", "eV": {"r²SCAN+rVV10": 1.57, "CCSD(T) on a cluster": 1.47, "HSE06-D3(BJ)": 1.51, "rev-vdW-DF2": 1.41, "RPBE": 1.21, "ωB97M-V on a cluster": 1.46}, "agreement": "The slab's 3 methods with dispersion span 0.16 eV, or 10% of r²SCAN+rVV10's value.", "zero_point_term_to_add_eV": {"r²SCAN+rVV10": -0.13}}, {"quantity": "adsorption energy", "definition": "The energy of the adsorbed complex less that of the reactants apart. It's negative where the gas binds, before it reacts. Only places near the reacting sites were searched.", "eV": {"r²SCAN+rVV10": -0.75, "CCSD(T) on a cluster": -0.6, "HSE06-D3(BJ)": -0.66, "rev-vdW-DF2": -0.66, "RPBE": -0.17, "ωB97M-V on a cluster": -0.63}, "agreement": "The slab's 3 methods with dispersion agree on the sign, and span 0.09 eV, or 12% of r²SCAN+rVV10's value. RPBE, without dispersion, has the same sign as r²SCAN+rVV10.", "zero_point_term_to_add_eV": {"r²SCAN+rVV10": 0.15}}, {"quantity": "reaction energy", "definition": "The energy of the products apart less that of the reactants apart. It's negative where the step releases energy. The surface after was relaxed from this path's end, and may not be in its lowest form.", "eV": {"r²SCAN+rVV10": 0.82, "CCSD(T) on a cluster": 0.87, "HSE06-D3(BJ)": 0.85, "rev-vdW-DF2": 0.75, "RPBE": 0.16, "ωB97M-V on a cluster": 0.84}, "agreement": "The slab's 3 methods with dispersion agree on the sign, and span 0.10 eV, or 12% of r²SCAN+rVV10's value. RPBE, without dispersion, has the same sign as r²SCAN+rVV10.", "zero_point_term_to_add_eV": {"r²SCAN+rVV10": 0.02}}, {"quantity": "reaction energy to the lowest product found", "definition": "The same equation's energy, to the lowest product of a separate search over sites and conformers, which a learned potential proposed and DFT relaxed. No path to that product is given. Its route or site: directly. In it O85 is bonded to H127 and Si61; H127 is bonded to O85.", "eV": {"r²SCAN+rVV10": 0.65, "HSE06-D3(BJ)": 0.66, "rev-vdW-DF2": 0.59, "RPBE": 0.02}, "agreement": "The slab's 3 methods with dispersion agree on the sign, and span 0.07 eV, or 11% of r²SCAN+rVV10's value."}, {"quantity": "reaction energy before anything leaves", "definition": "The energy of the path's end less that of the reactants apart.", "eV": {"r²SCAN+rVV10": -0.67, "CCSD(T) on a cluster": -0.55, "HSE06-D3(BJ)": -0.62, "rev-vdW-DF2": -0.65, "RPBE": -0.37, "ωB97M-V on a cluster": -0.6}, "agreement": "The slab's 3 methods with dispersion agree on the sign, and span 0.05 eV, or 7% of r²SCAN+rVV10's value. RPBE, without dispersion, has the same sign as r²SCAN+rVV10.", "zero_point_term_to_add_eV": {"r²SCAN+rVV10": 0.11}}, {"quantity": "desorption energy of what leaves", "definition": "The energy of the products apart less that of the path's end. It includes the surface's relaxation afterwards, and no barrier to it was searched for. In r²SCAN+rVV10 its surface after the step lies 0.17 eV above the lowest product found, so a better way to the gas may need up to that much less.", "eV": {"r²SCAN+rVV10": 1.49, "CCSD(T) on a cluster": 1.42, "HSE06-D3(BJ)": 1.47, "rev-vdW-DF2": 1.41, "RPBE": 0.52, "ωB97M-V on a cluster": 1.43}, "agreement": "The slab's 3 methods with dispersion agree on the sign, and span 0.08 eV, or 5% of r²SCAN+rVV10's value. RPBE, without dispersion, has the same sign as r²SCAN+rVV10.", "zero_point_term_to_add_eV": {"r²SCAN+rVV10": -0.09}}, {"quantity": "reaction energy, from a lower form of the surface", "definition": "The reaction energy to the lowest product found, but counted from another form of the surface before the step, which lies 0.06 eV lower in r²SCAN+rVV10 (with the same bonds). This case's series take this value.", "eV": {"r²SCAN+rVV10": 0.7, "HSE06-D3(BJ)": 0.73, "rev-vdW-DF2": 0.66, "RPBE": 0.16}, "agreement": "The slab's 3 methods with dispersion agree on the sign, and span 0.07 eV, or 10% of r²SCAN+rVV10's value. RPBE, without dispersion, has the same sign as r²SCAN+rVV10."}], "rate_constants": {"about": "log₁₀ of rates in s⁻¹ over one saddle at one site, by harmonic transition-state theory. Each takes its method's energies, and r²SCAN+rVV10's quantum vibrations of the atoms that the zero-point terms cover, with those under 50 cm⁻¹ raised to that. The spread is that of the methods with dispersion. It isn't the whole error, since tunnelling, other paths, anharmonic motion and the other atoms' entropy are left out. None is given where a barrier is too low for the theory, or from a molecule that the method binds by under 3kT. They haven't been checked against measurements, and aren't rates of growth or etching.", "tables": [{"of": "From the gas over saddle 2. It's for a free site and an ideal gas at 1 Torr, and holds while adsorbed molecules mostly desorb again. None is given where they would mostly fill the site. The products lie above this saddle, so the whole step can be far slower.", "rates": [{"celsius": 25, "log10_per_second": {"r²SCAN+rVV10": -10.0, "CCSD(T) on a cluster": -14.9, "HSE06-D3(BJ)": -12.6, "rev-vdW-DF2": -9.7, "RPBE": -18.0, "ωB97M-V on a cluster": -13.0}, "spread_in_decades": 5.2}, {"celsius": 250, "log10_per_second": {"r²SCAN+rVV10": -5.5, "CCSD(T) on a cluster": -8.3, "HSE06-D3(BJ)": -7.0, "rev-vdW-DF2": -5.4, "RPBE": -10.1, "ωB97M-V on a cluster": -7.2}, "spread_in_decades": 2.9}, {"celsius": 600, "log10_per_second": {"r²SCAN+rVV10": -3.1, "CCSD(T) on a cluster": -4.8, "HSE06-D3(BJ)": -4.0, "rev-vdW-DF2": -3.0, "RPBE": -5.8, "ωB97M-V on a cluster": -4.1}, "spread_in_decades": 1.8}]}, {"of": "From the adsorbed complex over saddle 2. The molecule can desorb instead, so this doesn't rank gases by how readily they react. The products lie above this saddle, so the whole step can be far slower.", "rates": [{"celsius": 25, "log10_per_second": {"r²SCAN+rVV10": -9.4, "CCSD(T) on a cluster": -11.8, "HSE06-D3(BJ)": -10.5, "rev-vdW-DF2": -7.5, "RPBE": null, "ωB97M-V on a cluster": -10.3}, "spread_in_decades": 4.3}, {"celsius": 250, "log10_per_second": {"r²SCAN+rVV10": -0.2, "CCSD(T) on a cluster": -1.5, "HSE06-D3(BJ)": -0.8, "rev-vdW-DF2": 0.9, "RPBE": null, "ωB97M-V on a cluster": -0.7}, "spread_in_decades": 2.4}, {"celsius": 600, "log10_per_second": {"r²SCAN+rVV10": 4.7, "CCSD(T) on a cluster": 3.9, "HSE06-D3(BJ)": 4.4, "rev-vdW-DF2": 5.4, "RPBE": null, "ωB97M-V on a cluster": 4.4}, "spread_in_decades": 1.5}]}, {"of": "Backwards from the path's end over saddle 2. The molecule can desorb instead, so this doesn't rank gases by how readily they react.", "rates": [{"celsius": 25, "log10_per_second": {"r²SCAN+rVV10": -9.0, "CCSD(T) on a cluster": -11.9, "HSE06-D3(BJ)": -10.7, "rev-vdW-DF2": -8.4, "RPBE": -11.8, "ωB97M-V on a cluster": -10.7}, "spread_in_decades": 3.5}, {"celsius": 250, "log10_per_second": {"r²SCAN+rVV10": 0.0, "CCSD(T) on a cluster": -1.6, "HSE06-D3(BJ)": -0.9, "rev-vdW-DF2": 0.4, "RPBE": -1.6, "ωB97M-V on a cluster": -0.9}, "spread_in_decades": 2.0}, {"celsius": 600, "log10_per_second": {"r²SCAN+rVV10": 4.8, "CCSD(T) on a cluster": 3.8, "HSE06-D3(BJ)": 4.2, "rev-vdW-DF2": 5.0, "RPBE": 3.8, "ωB97M-V on a cluster": 4.2}, "spread_in_decades": 1.2}]}]}, "notes": ["Where two minima follow each other on the path, the saddle between them wasn't located. They can differ in conformation or in bonding.", "No saddle was located between intermediate 2 and intermediate 3. But a chain of 6 DFT points joins them, in steps of at most 0.45 Å for an atom and 0.15 Å for a bond, and in r²SCAN+rVV10 its top lies at -0.07 eV, against +0.56 eV for saddle 2."], "states": {"about": "All of these are r²SCAN+rVV10's, unless a key names another method. An atom's number is its place in the cell, and a bonded neighbour is any atom within about 1.3 times the sum of the covalent radii, which at a saddle can be a mere contact. Energies count from the surface before the step, with any arriving gas far away. An imaginary wavenumber is from DFT's curvature along a direction that the optimiser's model gave, so its size is roughly a lower limit. Stiff vibrations are the harmonic ones above 1300 cm⁻¹, of the atoms around the reacting bonds alone. A slab's gap and edges are those of the whole thin slab at its k-points, surface states and underside included, so they aren't the material's own. Where a molecule has no bound empty level, its LUMO is a state of its box. The dipole is the whole cell's, and is positive where its positive end is on top. Bader's charges are from VASP's smooth valence density, in basins that critic2 found, and in tests lay up to 0.23 e from those of our DFT code (about 6% of Si's, and 10% of H's). ", "in_order": [{"state": "the surface before the step", "is": "a minimum", "lengths_Å": {"Si81–O85": 1.62}, "stiff_vibrations_per_cm": [1559, 3488, 3584, 3618, 3703, 3868], "bonded_neighbours_Å": {"Si81": "O85 1.62, O120 1.63, O118 1.63, O123 1.65", "O85": "Si61 1.62, Si81 1.62"}, "bader_charges_e": {"Si81": 3.23, "O85": -1.63}, "gap_eV": {"r²SCAN+rVV10": 5.4, "HSE06-D3(BJ)": 6.09}, "band_edges_from_the_vacuum_eV": {"r²SCAN+rVV10": {"highest_filled": -6.04, "lowest_empty": -0.64}, "HSE06-D3(BJ)": {"highest_filled": -6.8, "lowest_empty": -0.72}}, "dipole_e_Å": 1.14, "angles_deg": {"Si81–O85–Si61": 150}}, {"state": "the arriving gas", "is": "a molecule of H₂O", "lengths_Å": {"O126–H127": 0.96}, "stiff_vibrations_per_cm": [1629, 3778, 3882], "bonded_neighbours_Å": {"O126": "H127 0.96, H128 0.96", "H127": "O126 0.96"}, "bader_charges_e": {"O126": -1.25, "H127": 0.62}, "homo_lumo_gap_eV": {"r²SCAN+rVV10": 7.19, "HSE06-D3(BJ)": 7.95}}, {"state": "the adsorbed complex", "is": "a minimum off the path, the lowest that was found with the gas whole, which may lie at another site", "energy_eV": -0.75, "lengths_Å": {"O126–H127": 0.97, "O126–H122": 1.69, "H128–N110": 2.13}, "bonded_neighbours_Å": {"N110": "H116 1.01, H113 1.02, Si83 1.71", "H122": "O120 0.98", "O126": "H127 0.97, H128 0.98", "H127": "O126 0.97", "H128": "O126 0.98"}, "bader_charges_e": {"N110": -1.67, "H122": 0.68, "O126": -1.34, "H127": 0.66, "H128": 0.67, "sum over the atoms from the gas": 0.0}, "gap_eV": {"r²SCAN+rVV10": 5.54, "HSE06-D3(BJ)": 6.32}, "dipole_e_Å": 0.6}, {"state": "the path's start", "is": "a minimum", "energy_eV": -0.71, "lengths_Å": {"Si81–O126": 3.51, "O85–H127": 2.92, "O126–H127": 0.97, "Si81–O85": 1.68}}, {"state": "saddle 1", "is": "a saddle", "energy_eV": 0.44, "lengths_Å": {"Si81–O126": 1.95, "O85–H127": 2.35, "O126–H127": 0.99, "Si81–O85": 1.78}, "angles_deg": {"H127–O126–Si81": 116, "O85–Si81–O126": 80, "O126–H127–O85": 81, "Si81–O85–H127": 74}, "bonded_neighbours_Å": {"Si81": "O118 1.65, O123 1.65, O120 1.69, O85 1.78, O126 1.95", "O85": "Si61 1.62, Si81 1.78", "O126": "H128 0.97, H127 0.99, Si81 1.95", "H127": "O126 0.99"}, "bader_charges_e": {"Si81": 3.22, "O85": -1.62, "O126": -1.38, "H127": 0.69}, "gap_eV": {"r²SCAN+rVV10": 5.15, "HSE06-D3(BJ)": 5.93}, "dipole_e_Å": 0.62}, {"state": "intermediate 1", "is": "a minimum", "energy_eV": 0.41, "lengths_Å": {"Si81–O126": 1.84, "O85–H127": 2.4, "O126–H127": 1.0, "Si81–O85": 1.85}}, {"state": "saddle 2", "is": "a saddle", "energy_eV": 0.56, "lengths_Å": {"Si81–O126": 1.75, "O85–H127": 1.98, "O126–H127": 0.98, "Si81–O85": 2.29}, "angles_deg": {"H127–O126–Si81": 110, "O85–Si81–O126": 75, "O126–H127–O85": 110, "Si81–O85–H127": 64}, "bonded_neighbours_Å": {"Si81": "O123 1.62, O118 1.63, O120 1.65, O126 1.75", "O85": "Si61 1.60", "O126": "H127 0.98, H128 1.06, Si81 1.75", "H127": "O126 0.98"}, "bader_charges_e": {"Si81": 3.21, "O85": -1.55, "O126": -1.48, "H127": 0.73}, "gap_eV": {"r²SCAN+rVV10": 5.03, "HSE06-D3(BJ)": 5.72}, "dipole_e_Å": 0.85}, {"state": "intermediate 2", "is": "a minimum", "energy_eV": -0.11, "lengths_Å": {"Si81–O126": 1.65, "O85–H127": 1.78, "O126–H127": 0.99, "Si81–O85": 3.25}, "other_bonds_since_the_reactants": "N110–H128 formed, and O126–H128 parted"}, {"state": "intermediate 3", "is": "a minimum", "energy_eV": -0.15, "lengths_Å": {"Si81–O126": 1.64, "O85–H127": 1.64, "O126–H127": 1.01, "Si81–O85": 3.35}, "other_bonds_since_the_reactants": "N110–H128 formed, and O126–H128 parted"}, {"state": "saddle 3", "is": "a saddle", "energy_eV": 0.06, "lengths_Å": {"Si81–O126": 1.62, "O85–H127": 1.15, "O126–H127": 1.3, "Si81–O85": 3.22}, "angles_deg": {"H127–O126–Si81": 108, "O85–Si81–O126": 47, "O126–H127–O85": 169, "Si81–O85–H127": 34}, "imaginary_wavenumber_per_cm": 638, "bonded_neighbours_Å": {"Si81": "O126 1.62, O118 1.64, O120 1.64, O123 1.65", "O85": "H127 1.15, Si61 1.61", "O126": "Si81 1.62", "H127": "O85 1.15"}, "bader_charges_e": {"Si81": 3.21, "O85": -1.51, "O126": -1.48, "H127": 0.67}, "gap_eV": {"r²SCAN+rVV10": 5.35, "HSE06-D3(BJ)": 6.02}, "dipole_e_Å": 0.87, "other_bonds_since_the_reactants": "N110–H128 formed, and O126–H128 parted"}, {"state": "the path's end", "is": "a minimum", "energy_eV": -0.67, "lengths_Å": {"Si81–O126": 1.65, "O85–H127": 0.99, "O126–H127": 1.66, "Si81–O85": 3.5}, "stiff_vibrations_per_cm": [1555, 3059, 3187, 3473, 3525, 3617, 3680, 3860], "bonded_neighbours_Å": {"Si81": "O123 1.62, O118 1.62, O120 1.63, O126 1.65", "O85": "H127 0.99, Si61 1.63", "O126": "H128 0.97, Si81 1.65", "H127": "O85 0.99"}, "bader_charges_e": {"Si81": 3.21, "O85": -1.51, "O126": -1.5, "H127": 0.7}, "gap_eV": {"r²SCAN+rVV10": 5.53, "HSE06-D3(BJ)": 6.24}, "dipole_e_Å": 0.83}, {"state": "the surface after the step", "is": "a minimum", "lengths_Å": {"O85–H127": 0.97}, "stiff_vibrations_per_cm": [1560, 3475, 3618, 3769], "bonded_neighbours_Å": {"O85": "H127 0.97, Si61 1.63", "H127": "O85 0.97"}, "bader_charges_e": {"O85": -1.48, "H127": 0.68}, "gap_eV": {"r²SCAN+rVV10": 5.15, "HSE06-D3(BJ)": 5.83}, "band_edges_from_the_vacuum_eV": {"r²SCAN+rVV10": {"highest_filled": -5.73, "lowest_empty": -0.59}, "HSE06-D3(BJ)": {"highest_filled": -6.5, "lowest_empty": -0.67}}, "dipole_e_Å": 1.13}, {"state": "the leaving gas", "is": "a molecule of SiH₄O₄", "lengths_Å": {"Si81–O126": 1.63}, "stiff_vibrations_per_cm": [3852, 3854, 3856, 3860], "bonded_neighbours_Å": {"Si81": "O118 1.63, O120 1.63, O126 1.63, O123 1.63", "O126": "H128 0.96, Si81 1.63"}, "bader_charges_e": {"Si81": 3.23, "O126": -1.46}, "homo_lumo_gap_eV": {"r²SCAN+rVV10": 7.2, "HSE06-D3(BJ)": 7.92}}]}, "structures": {"about": "Positions in Å of the reacting groups and the atoms that hold them, with the vacuum along +z. The minima and saddles are r²SCAN+rVV10's. The slab is periodic in its plane, so two bonded atoms may be printed a cell apart.", "the path's start": "Si61 7.44 14.02 11.87; Si81 5.79 13.48 14.42; O85 6.37 13.28 12.86; N110 8.59 8.69 14.42; O118 7.00 13.59 15.46; H119 7.67 12.87 15.40; O120 4.88 12.17 14.71; H122 4.04 12.08 14.23; O123 5.02 14.91 14.51; H125 4.29 15.03 13.89; O126 8.82 11.74 14.82; H127 8.71 11.84 13.87; H128 8.74 10.78 14.96", "saddle 1": "Si61 7.48 13.98 11.82; Si81 6.61 13.19 14.68; O85 6.53 13.23 12.90; N110 8.56 8.67 14.40; O118 7.52 14.53 14.98; H119 7.83 15.03 14.22; O120 6.75 12.38 16.15; H122 5.94 12.47 16.66; O123 4.98 13.39 14.85; H125 4.44 13.49 14.05; O126 7.99 11.88 14.26; H127 7.86 11.37 13.43; H128 8.04 11.25 14.99", "saddle 2": "Si61 7.42 13.85 11.85; Si81 6.58 12.58 15.05; O85 6.47 12.98 12.79; N110 8.43 8.98 14.43; O118 7.14 14.11 15.14; H119 7.21 14.58 14.31; O120 6.87 11.99 16.56; H122 6.08 11.90 17.10; O123 5.01 12.21 14.88; H125 4.50 12.50 14.10; O126 7.78 11.53 14.34; H127 7.75 11.57 13.36; H128 8.01 10.52 14.59", "saddle 3": "Si61 7.46 13.88 11.84; Si81 5.42 11.51 15.41; O85 6.46 13.02 12.76; N110 8.14 9.19 14.36; O118 4.74 13.00 15.32; H119 4.31 13.22 14.48; O120 5.86 11.21 16.96; H122 5.13 11.08 17.57; O123 4.29 10.40 14.98; H125 3.46 10.72 14.57; O126 6.78 11.39 14.54; H127 6.72 12.28 13.59; H128 7.59 10.23 14.49", "the path's end": "Si61 7.41 14.07 11.83; Si81 4.87 11.67 15.47; O85 6.26 13.34 12.72; N110 8.57 8.36 14.30; O118 4.18 13.12 15.22; H119 3.82 13.27 14.32; O120 5.27 11.55 17.04; H122 4.54 11.55 17.66; O123 3.91 10.46 14.98; H125 3.04 10.72 14.57; O126 6.32 11.61 14.68; H127 6.43 12.81 13.54; H128 6.54 10.82 14.15"}, "notes_on_the_results": {"doubts": ["Its top sheet keeps the crystal's tilts. In r²SCAN+rVV10 another pattern of tilts is lower, by 9 meV for each NH₂."]}, "run_times": ["relaxations with the learned potential PET-MAD and D3(BJ), 2 runs (119 to 125 atoms): 154 to 578 s each on 8 vCPUs (AMD EPYC, Intel Xeon).", "search for the lowest product with the learned potential PET-MAD and D3(BJ), 3 runs (122 to 128 atoms): 376 to 538 s each on 16 vCPUs (AMD EPYC, Intel Xeon).", "search for the step's paths with the learned potential PET-MAD and D3(BJ) (128 atoms): 3,890 s on 16 vCPUs (Intel Xeon).", "starts for a second search with the learned potential PET-MAD and D3(BJ) (128 atoms): 294 s on 8 vCPUs (Intel Xeon).", "searches for saddles and their ends with a learned potential, and not DFT (128 atoms): 68 s on one shared H100.", "single points on a second search's paths with the learned potential PET-MAD and D3(BJ) (128 atoms): 296 s on 4 vCPUs (Intel Xeon).", "first guesses at the step's saddles with the learned potential PET-MAD and D3(BJ) (128 atoms): 483 s on 16 vCPUs (AMD EPYC).", "relaxations with a learned potential, and not DFT (119 atoms): 36 s on one shared H100.", "checks of the proposed structures with the learned potential PET-MAD and D3(BJ) (128 atoms): 109 s on 8 vCPUs (AMD EPYC).", "single points of a molecule or a capped cluster in HSE06-D3(BJ), ωB97M-V, r²SCAN+rVV10, in a triple-zeta basis, in PySCF, 9 runs (3 to 22 atoms): 12 to 214 s each on 8 vCPUs (AMD EPYC).", "CCSD(T) of a molecule or a capped cluster in a triple-zeta basis, with MP2 in a quadruple-zeta one, in PySCF, 6 runs (19 to 22 atoms): 432 to 1,228 s each on 16 vCPUs (AMD EPYC, Intel Xeon).", "CCSD(T) of a molecule or a capped cluster in a triple-zeta basis, with MP2 in a quadruple-zeta one, in PySCF, 3 runs (3 to 13 atoms): 6 to 53 s each on 8 vCPUs (AMD EPYC)."]}